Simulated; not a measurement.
{"formula": "Ba3V2O8", "space_group": "R-3m", "property": "point defect", "of": {"defect": "N on O's site", "site": ["O", "6c", 0, 0, 0.3276]}, "method": {"name": "HSE06 supercell at one k-point, with the atoms held where r²SCAN left them after a search in PBEsol, and corrected for its size", "program": "VASP 6.6.1, with our DFT code for the band gap and the permittivities, and pydefect 0.10.1 for the correction", "known_error": "Only two deep acceptors' levels were checked, which were 0.06 and 0.13 eV deeper than measured."}, "notes": ["The remaining notes are on the crystal's structure and ground state.", "In our tests on thirteen oxides of pentavalent V, the gap in r²SCAN was from 13% narrower than the measured one to 30% wider, and more often wider."], "caution": "Some of these results are doubtful; see the notes after them.", "structure": {"cell": {"a": 5.79, "c": 21.344}, "sites": [["Ba", "3a", 0, 0, 0], ["Ba", "6c", 0, 0, 0.2051], ["V", "6c", 0, 0, 0.4072], ["O", "6c", 0, 0, 0.3276], ["O", "18h", 0.161, 0.839, 0.5657]], "relaxed_in": "r²SCAN", "starting_structure": "a measured one from the Crystallography Open Database"}, "values": {"host_band_gap_eV": 5.38, "stable_charges": [3, 2, 1, -1], "further_charges_may_be_stable": true, "transition_levels": [{"charges": "+3/+2", "above_valence_band_eV": 1.77, "below_conduction_band_eV": 3.61}, {"charges": "+2/+1", "above_valence_band_eV": 1.89, "below_conduction_band_eV": 3.49}, {"charges": "+1/-1", "above_valence_band_eV": 2.41, "below_conduction_band_eV": 2.98}]}, "ground_state": {"method": "r²SCAN", "program": "our DFT code", "energy_above_hull_meV_per_atom": 0, "magnetic_order": "none"}, "notes_on_the_results": {"notes": ["Charges from +3 to −1 were calculated, in a supercell of 52 atoms whose images lie 9.8 Å apart. There, at one mean-value k-point, away from Γ, VASP relaxed 15 defect structures with PBEsol, and then, with r²SCAN, the best at each charge that the defect held. A relaxation stops, often at its first step in the second functional, once it is predicted to gain under 4 meV more in the first or 8 meV in the second, and that gain is counted. One that runs out of steps may have up to 50 meV left. The size correction (after Kumagai and Oba) uses a static permittivity of 10 to 24 by axis. Of two sites it is on the one that is lowest at a charge of −1, by 0.02 eV in PBEsol. Its other charges were started only there, and on another site its levels may differ.", "VASP then ran HSE06 on five of the defect's structures and on the perfect cell, with the atoms held. Those are the states that were stable in r²SCAN or might become so, and the hybrid hasn't tested any other charge. The valence-band top is the perfect cell's highest level, moved by r²SCAN's step from its k-point to the true top, and the gap of 5.4 eV is HSE06's by our DFT code.", "As the Fermi level rises through the gap, the defect's charge goes from +3 to +2, then +1, then −1. (+3/+2) lies 1.77 eV above the valence-band top and 3.61 eV below the conduction-band bottom. (+2/+1) lies 1.89 eV above the valence-band top and 3.49 eV below the conduction-band bottom. (+1/−1) lies 2.41 eV above the valence-band top and 2.98 eV below the conduction-band bottom. It takes more than one electron at once, but there the charge 0 lies 0.10 eV higher, so near that a negative U isn't shown.", "Counting from the valence-band top, the study from r²SCAN's energies, in the same gap, has (+3/+2) at 1.59 eV; (+2/+1) at 1.79 eV; (+1/0) at 2.31 eV; (0/−1) at 2.34 eV.", "At a charge of −1, it has 1 V at 1.69 Å, where O had 1 V at 1.70 Å. At a charge of +1, it has 1 O at 1.48 Å and 1 V at 1.86 Å, where O had 1 V at 1.70 Å, and lies 1.0 Å off the site, and one O atom has moved 0.9 Å towards the defect's site. At a charge of +2, with one unpaired electron and 60% of the atoms' spin on one N, it has 1 O at 1.36 Å, where O had 1 V at 1.70 Å, and lies 1.0 Å off the site, and one O atom has moved 1.0 Å towards the defect's site. At a charge of +3, it has 2 O at 1.40 to 1.48 Å, where O had 1 V at 1.70 Å, and lies 1.2 Å off the site, and 2 O atoms have moved 1.0 to 1.2 Å towards the defect's site.", "At a charge of −1, HSE06 leaves a force of 0.9 eV/Å, net of any in the perfect cell, on an atom, so that state might gain up to some tenths of an eV by relaxing.", "No charge more positive than +3 was calculated, though it may reach one, so a level may be missing. Only the nearest neighbours are listed, so longer bonds may be left out.", "The charge +2 is stable by only 0.06 eV, which is within this method's error, so it may not be stable at all. In such a compound of V, HSE06's gap may be too wide as well as too narrow, and the levels' depths err with it."]}, "run_times": {"this_property": ["Our DFT code, r²SCAN single point (13 atoms, 4×4×4 k-mesh): 16 s on 4 vCPUs (Intel Xeon Platinum 8488C).", "Our DFT code, HSE06 single point with band energies (13 atoms, 25 k-points, bands at 3 k-points): 24 s on 16 vCPUs (AMD EPYC).", "Our DFT code, r²SCAN single point with band energies (13 atoms, 108 k-points, bands at 4 k-points): 6 s on 4 vCPUs (AMD EPYC).", "Our DFT code, r²SCAN DFPT Γ-point phonons, permittivity and Born charges with their ground state (13 atoms, 4×4×4 k-mesh, 4×4×4 k-mesh for the density and further k-points of its own for the field's response): 41 s on 4 vCPUs (AMD EPYC 9R45).", "pydefect, finite-size charge corrections, 20 runs: 2 to 3 s each on 4 vCPUs (Intel Xeon), summing to 43 s.", "Its runs, timed or not, include those on the perfect crystal, and the semilocal search for the defect's structures."]}}